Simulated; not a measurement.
{"formula": "MgAl2O4", "space_group": "Cmcm", "property": "orbital make-up of the electronic states", "method": {"name": "r²SCAN, with Löwdin's projections of the states", "program": "our DFT code", "known_error": "In our tests on 61 crystals, our DFT code and VASP agreed within 0.05 eV on a centre and 1 point on a share nine times in ten, but another choice of orbitals often changes a share by 10 to 60% of itself, and typically moves a centre by 0.1 eV, or by 0.3 for an early metal's d and 0.7 for a metal's p."}, "notes": ["Our DFT code projects the states on free atoms' orbitals, made orthogonal by Löwdin's method, and our own script averages over energy, so counts and shares are approximate.", "A shell's centre is the mean energy of the middle 80% of its filled states, over all its element's atoms, and its marks are the means around their 10% and 90% points. Its count includes its share of the bonds, so a formally empty shell has one too.", "What a shell has below the lowest energy that is counted, as in the 2s bands of N, O and F, is left out, so its count can be short.", "Energies are from the valence-band top, and states are counted down to −12 eV. A shell may have gaps between its marks, so its centre is a mean and needn't be a level. Weight in a distant band can pull a mark far out, and the centre too.", "The shares of the highest filled and the lowest empty state are means over any states that are degenerate with them. Those within 0.3 eV can differ, since a flatter band nearby can outweigh that state.", "The remaining notes are on the crystal's structure and ground state.", "The gap in r²SCAN is typically 20 to 30% too narrow, by our tests."], "caution": "Some of these results are doubtful; see the notes after them.", "values": {"filled_shells": {"Al 3p": {"electrons_per_atom": 0.7, "centre_eV": -4.21, "lower_mark_eV": -6.0, "upper_mark_eV": -2.1}, "O 2p": {"electrons_per_atom": 5.3, "centre_eV": -2.74, "lower_mark_eV": -5.7, "upper_mark_eV": -0.7}}, "shares_within_0.3_eV_of_the_valence_band_top_percent": {"O 2p": 98, "the rest": 2}, "shares_within_0.3_eV_of_the_conduction_band_bottom_percent": {"Al 3p": 3, "O 2p": 2, "the rest": 94}, "shares_of_the_highest_filled_state_percent": {"O 2p": 99, "the rest": 1}, "shares_of_the_lowest_empty_state_percent": {"Al 3p": 1, "the rest": 99}}, "structure": {"cell": {"a": 2.775, "b": 9.17, "c": 9.372}, "sites": [["Mg", "4c", 0, 0.1112, 0.25], ["Al", "8f", 0, 0.3656, 0.0731], ["O", "4a", 0, 0, 0], ["O", "4c", 0, 0.4518, 0.25], ["O", "8f", 0, 0.2698, 0.6101]], "relaxed_in": "r²SCAN", "starting_structure": "a calculated one from the Open Quantum Materials Database"}, "ground_state": {"method": "r²SCAN", "program": "our DFT code", "energy_above_hull_meV_per_atom": 96, "magnetic_order": "none"}, "notes_on_the_results": {"notes": ["The rest of the states lies in shells that aren't named, such as most elements' outer s, or in no orbital, as between the atoms. At the conduction-band bottom it is so large that the named shells are a poor description. Most metals' empty p shells aren't projected on, so their neighbours' counts and shares take in part of that weight.", "The remaining notes are on the crystal's structure and ground state.", "The crystal lies 96 meV per atom above another structure of this formula, a measured one (COD 9005807) in space group Fd-3m."]}, "run_times": {"this_property": ["Our DFT code, r²SCAN single point with density of states (14 atoms, 300 k-points, 2,646-point k-mesh for the density of states): 15 s on 16 vCPUs (AMD EPYC)."]}}